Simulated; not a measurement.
{"material": "amorphous N₄₇Mo₃₆Si₁₇", "nominal_atomic_percent": {"Mo": 36.0, "N": 47.0, "Si": 17.0}, "how_its_cells_were_made": "The learned potential PET-MAD-S 1.6 cooled 6 melts of about 100 atoms (starting temperature 2600 to 3000 K) at 57 to 67 K/ps, with its pressure corrected to DFT's, to 45% of their starting temperature, and then to 300 K in a few ps. VASP, in r²SCAN at one k-point, without spin, then relaxed each glass's atoms and volume at 0 K. Springs keep nitrogen atoms from pairing while a cell is hot, so a real melt might lose that nitrogen as gas. So fast a quench leaves more disorder than a real glass has, and the composition may really crystallise or unmix. A quench can leave far fewer Si–N bonds than a sputtered film has.", "cells": 5, "density": {"method": "The volume that VASP's r²SCAN gave after the learned potential's quench.", "known_error": "Against 31 measured amorphous metals it was 3% high on average, and its root-mean-square error in a change was 9%.", "g_per_cm3": 6.5}, "resistivity": {"method": "Calculated by the Kubo–Greenwood formula, in r²SCAN without spin, by our plane-wave PAW DFT code, at 500 eV on a shifted 3×3×3 mesh. The formula's delta function is broadened to a half-width of 0.1 eV at 1/e of its height. The cells' conductivities are averaged over the axes and then over the cells. The structure is VASP's relaxed one, with no thermal motion, so the temperature enters only by the Fermi function. Spin–orbit coupling, localisation beyond the cell, and a real sample's impurities, voids and surfaces are left out.", "known_error": "Our check covered only alloys that are at least half metal, which this isn't. One paper's six films of Ta, W or Mo, with over half Si and N, came out at 0.4 to 1.1 of their measured values.", "numerical_tests": "In tests on other cells, a 4×4×4 mesh moved seven resistivities by −2 to +7%. In PBEsol, 200 atoms moved three glasses' by about 1%, and raised a better conductor's by 19%. Our own sum on VASP's matrix elements agreed within 3% in three cells, in r²SCAN and PBEsol.", "cautions": ["Some of these results are doubtful; see the notes after them."], "at_300_k_microohm_cm": 532.0, "its_standard_error_over_the_cells": 10.0, "by_cell_microohm_cm": {"1": 509.0, "2": 570.0, "3": 503.0, "4": 547.0, "5": 538.0}, "at_other_broadenings_microohm_cm": {"0.05 eV": 630.0, "0.2 eV": 481.0, "0.4 eV": 415.0}, "notes_on_the_results": {"cautions": ["In cells 1, 2, 3 and 5, the program found no broadening at which the conductivity is level at 300 K."]}}, "thermal_conductivity": {"method": "The electrons' part is from the same Kubo–Greenwood sums, in r²SCAN without spin, by our plane-wave PAW DFT code. The vibrations' part is by the harmonic theory of Allen and Feldman, in r²SCAN without spin, by our plane-wave PAW DFT code. That relaxed the atoms of cells 1 and 2 again, and found the force constants by perturbation theory, at 500 eV and Γ with the levels smeared by 0.2 eV. They were interpolated to 4×4×4 wavevectors, and the theory's delta function was given a standard deviation of 1.2 to 1.3 meV. The structure is frozen at every temperature. Anharmonicity and the long free paths of sound waves are left out.", "known_error": "It failed our check on 17 totals from laboratories, with a root-mean-square error of the logarithm of 44%, against 42% for a guess from one resistivity for all. Without one paper's three Fe–Sn films, whose values are indirect, those are 27 and 39%. No alloy so poor in metal was among them. The electrons' part has the resistivity's error. In five non-magnetic glasses the vibrations' part was 0.4 to 0.8 of what the measured total leaves after the Wiedemann–Franz law. Only room temperature was compared.", "total_at_300_k_w_per_m_k": 2.0, "electrons_part_at_300_k_w_per_m_k": 1.36, "their_lorenz_number_v2_per_k2": 2.41e-08, "vibrations_part_at_300_k_w_per_m_k": 0.64, "total_by_temperature_w_per_m_k": {"100 K": 0.839, "150 K": 1.18, "200 K": 1.47, "250 K": 1.74, "300 K": 2.0, "400 K": 2.5, "500 K": 3.02, "600 K": 3.56}}, "thermopower": {"method": "The same Kubo–Greenwood sums, in r²SCAN without spin, by our plane-wave PAW DFT code.", "known_error": "It isn't converged in the mesh or the broadening, and halving or doubling that flipped its sign in about a third of 270 alloys. In three papers' nine glasses, eight of them based on Ca or Ga, its sign was right, and its root-mean-square error was 4 µV/K, against 6 for guessing zero. It didn't follow their changes with composition.", "at_300_k_microvolt_per_k": -4.1, "its_standard_error_over_the_cells": 4.0, "at_other_broadenings_microvolt_per_k": {"0.05 eV": -5.7, "0.2 eV": -2.0}}, "density_of_states": {"method": "Our sums over the same levels, in r²SCAN without spin, by our plane-wave PAW DFT code, each broadened by exp(−x²/s²) with s = 0.15 eV, and counting both spins.", "known_error": "It wasn't checked against measurements. A measured Sommerfeld coefficient is larger than the bare one, by the electrons' coupling to vibrations and spins.", "at_the_fermi_level_per_ev_and_atom": 0.29, "bare_sommerfeld_coefficient_mj_per_k2_and_mole_of_atoms": 0.69, "by_depth_below_the_fermi_level_per_ev_and_atom": {"0.5 eV": 0.36, "1 eV": 0.41, "1.5 eV": 0.44, "2 eV": 0.48, "2.5 eV": 0.47, "3 eV": 0.44, "3.5 eV": 0.47, "4 eV": 0.54, "4.5 eV": 0.58, "5 eV": 0.58, "5.5 eV": 0.58, "6 eV": 0.59, "6.5 eV": 0.58, "7 eV": 0.55, "7.5 eV": 0.45, "8 eV": 0.27}}, "thermodynamics": {"method": "Our harmonic sums over the modes of cells 1 and 2, in r²SCAN without spin, by our plane-wave PAW DFT code, at constant volume and with no part for electrons or spins.", "known_error": "They weren't checked against measurements. They leave out anharmonicity, expansion, the glass transition and the configurational entropy.", "heat_capacity_j_per_g_k": {"100 K": 0.146, "150 K": 0.229, "200 K": 0.295, "250 K": 0.347, "300 K": 0.386, "400 K": 0.438, "500 K": 0.47, "600 K": 0.49}, "vibrational_entropy_at_300_k_j_per_k_and_mole_of_atoms": 17.1, "zero_point_energy_mev_per_atom": 77.9}, "notes_on_the_results": {"remarks": ["One melt gave no relaxation. The relaxation stalled."]}, "run_times": ["r²SCAN ground state and Kubo–Greenwood sums in our DFT code, 5 runs (98 to 102 atoms): 77 to 130 s each on 16 vCPUs (AMD EPYC).", "r²SCAN relaxation, perturbation theory and Allen–Feldman sums in our DFT code, 2 runs (98 to 102 atoms): 298 to 328 s each on 16 vCPUs (AMD EPYC)."]}